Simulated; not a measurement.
{"formula": "Rb2KWO3F3", "space_group": "Fmm2", "property": "band gap", "method": {"name": "HSE06, without phonons or spin–orbit coupling, but for the values that name the coupling", "program": "dft"}, "notes": ["The change that spin–orbit coupling makes to the gap is from HSE06 made self-consistent with it.", "Coordinates of k are in the reciprocal axes of the conventional cell."], "values": {"band_gap_eV": 4.94, "gap_type": "indirect", "valence_top_at": "Γ", "conduction_bottom_at": "zone-boundary point k = (1, 0, 0)", "least_direct_gap_eV": 5.05, "least_direct_gap_at": "Γ", "band_gap_with_spin_orbit_eV": 4.92, "least_direct_gap_with_spin_orbit_eV": 5.01}, "structure": {"cell": {"a": 8.797, "b": 8.961, "c": 9.114}, "sites": [["Rb", "8b", 0.25, 0.25, 0], ["K", "4a", 0, 0, 0.2397], ["W", "4a", 0, 0, 0.7541], ["O", "4a", 0, 0, 0.9478], ["O", "8d", 0.203, 0, 0.7145], ["F", "4a", 0, 0, 0.5155], ["F", "8c", 0, 0.2198, 0.7377]], "relaxed_in": "r²SCAN", "starting_structure": "a calculated one from the Materials Project"}, "ground_state": {"method": "r²SCAN", "program": "dft", "energy_above_hull_meV_per_atom": 77, "band_gap_eV": 3.67, "band_gap_with_spin_orbit_eV": 3.64, "magnetic_order": "none"}, "notes_on_the_results": {"on_the_method": {"known_error": "In our tests on 35 oxides of early transition metals to which it gave over 4 eV, HSE06's gap was always wider than the measured one, mostly an edge of absorption, by 1.0 eV on average."}}, "run_times": {"this_property": ["HSE06 single point with band energies, 2 runs (10 atoms, 3×3×3 k-mesh): 6 s (bands at 4 k-points) and 10 s (bands at 1 k-point) on 16 vCPUs.", "HSE06+SOC single point with band energies (10 atoms, 3×3×3 k-mesh, bands at 1 k-point): 22 s on 16 vCPUs (AMD EPYC).", "Together these used 10 vCPU-minutes."]}}